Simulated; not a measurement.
{"formula": "HgCd3Se4", "space_group": "P-43m", "property": "lattice thermal conductivity", "of": {"temperature_K": 300}, "method": {"name": "the phonons' Boltzmann equation with three-phonon, four-phonon and isotope scattering, and wave-like tunnelling between branches, on forces from r²SCAN+rVV10", "program": "The DFT code, phono3py 4.13 and FourPhonon 1.3, with our own scripts for the force constants", "known_error": "In our test of r²SCAN near 300 K on 44 crystals that are bonded in three dimensions, it lay typically 13% above single crystals' measured values and 50% above polycrystals', and one in ten was off by a factor of 2."}, "notes": ["Hg and Cd are ordered here on sites with like surroundings, over which a real sample may mix them at random. The conductivity is the ordered model's. Scattering by disorder is left out, so the disordered alloy's may be several times lower, above all where it mixes unlike masses.", "The conductivity is a mean over directions, for the perfect lattice as it is at 0 K, whether or not that survives to this temperature.", "The force constants were fitted to the forces in 78 randomly displaced supercells, with Born charges found by perturbation theory with r²SCAN.", "The strongest bonds set the cubic forces' share, which says little of a loosely held atom.", "The carriers' medians are weighted by the heat that each mode carries, and that of the free path needn't be the product of the other two. These medians follow whichever modes still carry the heat, so more scattering can raise them.", "Branches are counted from the lowest at each wavevector.", "The phonons' mesh has 1,331 wavevectors, and a listed mode's share of the heat is that of all its equivalent wavevectors together. The modes nearest Γ also stand for the longer waves that the mesh misses, so their shares, and those of the lowest frequencies, depend on the mesh. The four-phonon rates are sampled at random, so the lifetime and share of a mode that is scattered mostly that way can be far off.", "Tunnelling between branches is in the conductivity, and is left out of the shares of the heat and of the medians.", "The grains' walls are taken to scatter every phonon.", "Wavevectors q are in the reciprocal axes of the conventional cell.", "The values leave out spin–orbit coupling.", "The remaining notes are on the crystal's structure and ground state.", "Without spin–orbit coupling, a narrow gap in r²SCAN+rVV10 of a compound of Sb, Te, Hg or Tl can be too wide as well as too narrow.", "With spin–orbit coupling a gap in r²SCAN+rVV10 is usually too narrow, so it needn't be nearer the real one than the gap without."], "structure": {"cell": {"a": 6.112}, "sites": [["Hg", "1a", 0, 0, 0], ["Cd", "3c", 0, 0.5, 0.5], ["Se", "4e", 0.2516, 0.2516, 0.2516]], "relaxed_in": "r²SCAN+rVV10", "starting_structure": "a calculated one from the Alexandria database"}, "values": {"conductivity_W_per_m_K": 1.1, "isotopically_pure_conductivity_W_per_m_K": 1.1, "conductivity_in_100_nm_grains_W_per_m_K": 0.95, "frequency_below_which_heat_is_carried_in_100_nm_grains_cm-1": {"50%": 44, "90%": 103}, "percent_of_heat_by_the_lowest_three_branches_in_100_nm_grains": 25, "lattice_thermal_diffusivity_mm2_per_s": 0.8, "isochoric_heat_capacity_MJ_per_m3_K": 1.4, "heat_carriers": {"median_free_path_nm": 7.4, "median_speed_km_per_s": 1.5, "median_lifetime_ps": 5.6, "percent_of_heat_capacity_that_carries_half_the_heat": 3.7}, "frequency_below_which_heat_is_carried_cm-1": {"50%": 41, "90%": 103}, "percent_of_heat_by_frequency_cm-1": {"0 to 20": 28, "20 to 40": 21, "40 to 60": 20, "60 to 80": 10, "80 to 100": 8, "100 to 120": 10, "over 120": 2}, "percent_of_heat_by_branch": {"1": 17, "2": 13, "3": 4, "4": 2, "5": 5, "6": 11, "7 to 24": 48}, "modes_that_carry_the_most_heat": [{"branch": 2, "at": "q = (1/11, 0, 0)", "equivalent_wavevectors": 6, "frequency_cm-1": 8, "speed_km_per_s": 1.6, "lifetime_ps": 110, "percent_of_heat": 4.1}, {"branch": 1, "at": "q = (1/11, 0, 0)", "equivalent_wavevectors": 6, "frequency_cm-1": 8, "speed_km_per_s": 1.6, "lifetime_ps": 110, "percent_of_heat": 4.1}, {"branch": 1, "at": "q = (1/11, 1/11, 0)", "equivalent_wavevectors": 12, "frequency_cm-1": 7, "speed_km_per_s": 1.0, "lifetime_ps": 110, "percent_of_heat": 3.0}, {"branch": 1, "at": "q = (2/11, 1/11, 0)", "equivalent_wavevectors": 24, "frequency_cm-1": 14, "speed_km_per_s": 1.5, "lifetime_ps": 30, "percent_of_heat": 2.8}, {"branch": 2, "at": "q = (1/11, 1/11, 0)", "equivalent_wavevectors": 12, "frequency_cm-1": 14, "speed_km_per_s": 1.7, "lifetime_ps": 35, "percent_of_heat": 2.7}, {"branch": 3, "at": "q = (1/11, 0, 0)", "equivalent_wavevectors": 6, "frequency_cm-1": 16, "speed_km_per_s": 3.1, "lifetime_ps": 16, "percent_of_heat": 2.1}, {"branch": 1, "at": "q = (2/11, 1/11, 1/11)", "equivalent_wavevectors": 24, "frequency_cm-1": 16, "speed_km_per_s": 1.4, "lifetime_ps": 22, "percent_of_heat": 1.6}, {"branch": 6, "at": "q = (1/11, 1/11, 1/11)", "equivalent_wavevectors": 8, "frequency_cm-1": 34, "speed_km_per_s": 3.2, "lifetime_ps": 9.3, "percent_of_heat": 1.5}], "heat_capacity_weighted_anharmonic_linewidth_percent_of_frequency": 3.4, "that_linewidth_without_four_phonon_scattering_percent": 1.6, "cubic_forces_at_classical_thermal_displacements_percent_of_harmonic": 25, "four_phonon_percent_of_heat_carrying_phonons_scattering": 48, "tunnelling_percent_of_conductivity": 9}, "ground_state": {"method": "r²SCAN+rVV10", "program": "dft", "energy_above_hull_meV_per_atom": 9, "magnetic_order": "none"}, "notes_on_the_results": {"notes": ["The conductivity would be 165% higher without four-phonon scattering, and 2% lower in the relaxation-time approximation. The rise without four-phonon scattering is more than those collisions' share suggests, partly since it rests on modes with little other scattering, which are sampled coarsely.", "Our own correction for the longest sound waves, which phono3py's mesh samples poorly, gives 7% of the conductivity.", "Tunnelling isn't calculated again for the mean values without four-phonon scattering, with one isotope of each element and in grains, but is held at 0.10 W/(m K).", "By the fitted force constants, the lowest optical mode at Γ is 23 cm⁻¹, with 47% of its kinetic energy on Hg, 32% on Cd and 21% on Se; and the lowest mode of the waves that double the cell, at R, is 20 cm⁻¹, with 64% of its kinetic energy on Hg, 22% on Se and 14% on Cd. Under 40 cm⁻¹ the fit can be off by tens of cm⁻¹, and can hide a weak instability.", "A separate calculation of its harmonic spectrum, by frozen waves, found no imaginary mode at its own wavevectors."]}, "run_times": {"this_property": ["Drawing of randomly displaced supercells: 1 s on 4 vCPUs (AMD EPYC).", "r²SCAN+rVV10 single point, 66 runs: from 11 s (32 atoms, 2×2×2 k-mesh) to 38 s (40 atoms, 18 k-points) on 16 vCPUs (AMD EPYC), summing to 19 min.", "r²SCAN+rVV10 single point, 16 runs: from 21 s (24 atoms, 2×2×2 k-mesh) to 46 s (32 atoms, 6 k-points) on 4 vCPUs (AMD EPYC), summing to 8.2 min.", "r²SCAN DFPT permittivity and Born charges with their ground state (8 atoms, 256 k-points, further k-points of its own for the field's response): 45 s on 16 vCPUs (Intel Xeon).", "phono3py and FourPhonon, phonon Boltzmann transport with three-phonon scattering and randomly sampled four-phonon processes, after a fit of force constants to given forces (8 atoms, 1,331 three-phonon q-points): 64 s on 16 vCPUs (AMD EPYC).", "Together these used 6.1 vCPU-hours."]}}